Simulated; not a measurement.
{"formula": "PtTe2", "space_group": "R-3m", "property": "plasma frequency and Fermi velocity", "method": {"name": "r²SCAN+rVV10", "program": "The DFT code and BoltzTraP2 26.3.1", "known_error": "In our tests on 28 metals, its plasma frequencies missed the measured ones by 13% in the median and were mostly too high, most of all in the magnets Fe and FeSn, at 1.7 and 2.6 times the measured."}, "notes": ["BoltzTraP2 interpolated the bands from 693 irreducible k-points. The sums over the Fermi surface are at 300 K, without spin–orbit coupling. The plasma frequency is Drude's, unscreened. All electrons are taken to have one mean free path λ, which isn't calculated. Correlations that make electrons heavier are left out."], "values": {"plasma_frequency_eV": 2.69, "rms_fermi_velocity_1e5_m_per_s": 5.64, "resistivity_times_mean_free_path_1e-16_ohm_m2": 39.1, "lowest_plasma_frequency_eV": 2.64, "highest_plasma_frequency_eV": 2.72, "resistivity_times_mean_free_path_along_best_axis_1e-16_ohm_m2": 37.8, "resistivity_times_mean_free_path_along_worst_axis_1e-16_ohm_m2": 39.8}, "measured": ["Measured on PtTe2 (P-3m1): plasma energy 3.43 eV (in the basal plane, 10 K, Drude-Lorentz fit to infrared conductivity).", "Measured on PtTe2 (P-3m1): plasma energy 3.43 eV (in the basal plane, at 10 K, from infrared reflectivity, on a single crystal)."], "structure": {"cell": {"a": 3.968, "c": 17.907}, "sites": [["Pt", "3a", 0, 0, 0], ["Te", "6c", 0, 0, 0.2549]], "relaxed_in": "r²SCAN+rVV10", "starting_structure": "a calculated one from the Alexandria database"}, "ground_state": {"method": "r²SCAN+rVV10", "program": "dft", "energy_above_hull_meV_per_atom": 26, "magnetic_order": "none"}, "notes_on_the_results": {"notes": ["The plasma frequency is 2.72 eV in the ab plane and 2.64 along c, with a root mean square of 2.69. On their own k-mesh, these sums have 0.24 states per eV and atom at the Fermi level.", "The resistivity times λ is 39.8 × 10⁻¹⁶ Ω m² in the ab plane and 37.8 along c, with a harmonic mean of 39.1.", "The remaining notes are on the crystal's structure and ground state.", "The crystal's relaxation began in space group C2/m with 3 atoms in the primitive cell, and ended within 0.03 Å of the higher symmetry of space group R-3m.", "The crystal lies 26 meV per atom above another structure of this formula, a measured one (COD 1537197) in space group P-3m1."]}, "run_times": {"this_property": ["r²SCAN+rVV10 single point with band energies, 2 runs (3 atoms, 540 k-points): 14 s (bands at 320 k-points) and 15 s (bands at 242 k-points) on 4 vCPUs (AMD EPYC).", "r²SCAN+rVV10 single point with band energies (3 atoms, 540 k-points, bands at 693 k-points): 11 s on 16 vCPUs (AMD EPYC).", "BoltzTraP2, band interpolation and Boltzmann transport, 2 runs (3 atoms, 4 bands): 6 s (242 irreducible k-points) and 7 s (693 irreducible k-points) on 4 vCPUs (Intel Xeon).", "Together these used 5.7 vCPU-minutes."]}}